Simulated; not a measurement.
{"material": "amorphous SiO₂/largely crystalline HfO₂ with an oxide layer of 75% Ba and 25% Ti", "family": "dipole layers between amorphous silica and largely crystalline hafnia", "design": {"dopant": "Ba", "codopant": "Ti", "share": 25}, "added_cations_1e14_per_cm2": {"Ba": 5.44, "Ti": 1.81}, "method": "Learned potentials made this structure. NEP89 quenched the two films, and PET-MAD relaxed them, and then, with every mass set to 25 u, melted the middle of the stack at 5000 K, held it at 3200 K for 4.5 ps, cooled it to 1400 K in 9 ps and then to 100 K, and relaxed it. r²SCAN at 500 eV (PAW, Γ point, dipole correction) then relaxed it for up to 12 steps, towards 0.12 eV/Å. Atoms tagged 0 stayed where the potentials put them, and those tagged 2 moved as one body. The undoped stacks' and crystalline oxides' values were calculated beforehand in the DFT code, with the same PAW files. A threshold shift is the vacuum step of a blank, which is the same stack with a layer of HfO₂, less this stack's.", "check_against_measurements": "This method missed its check: for six elements, differences between mean shifts were 0.32 V off, where 0.25 was allowed and predicting no change gives 0.44. That supports a large change's direction, and not its size. The other quantities are unchecked. No measured shift was compared for Ba. Measured with Ti alone, in other stacks: about +0.25 V for 1 nm of its oxide (Maeng et al., Applied Physics Letters 96, 082905, 2010).", "limits": "There is no silicon channel, gate metal or fixed charge, and the layer was put at the interface by hand. The potentials have no explicit long-range electrostatics. PET-MAD's energies favour large dipoles more than r²SCAN's do, so it probably exaggerates differences between layers. The slab's free faces can set its gap. The melt's height is fixed by an assumed volume for each oxide, which the added thickness mostly repeats.", "note": "This is one small glass. Its step scatters from glass to glass by 0.6 to 1.2 V, depending on the layer, so only the mean of many is a prediction. A state's shares are as the DFT code divides it among the atoms, and another division would give other shares.", "zero_of_the_shifts": "The blank only adds HfO₂ to HfO₂, which should shift nothing, yet its vacuum step lies 0.26 ± 0.05 V from that of the stack with no layer, for an unknown cause. So the zero of these shifts is unsure by about that much, and those from the blank were mostly more negative than the measured ones.", "threshold_shift_of_all_cells_V": {"mean": -1.033, "standard_error": 0.081, "cells": 127, "mean_from_the_stack_with_no_layer": -0.768}, "r2SCAN": {"vacuum_step_hafnia_less_silica_eV": -0.219, "slab_gap_eV": 3.553, "highest_filled_state_shares": {"O": 0.95, "Si": 0.0, "Hf": 0.05, "Ba": 0.0, "Ti": 0.0}, "lowest_empty_state_shares": {"O": 0.21, "Si": 0.02, "Hf": 0.02, "Ba": 0.01, "Ti": 0.74}, "threshold_shift_V": -1.374, "largest_force_left_eV_per_angstrom": 0.11, "dopants": {"Ba": {"effective_coordination_number": 5.34, "oxygen_bond_angstrom": 2.694, "share_of_its_oxygens_on_Si": 0.35, "share_of_its_oxygens_on_Hf": 0.71}, "Ti": {"effective_coordination_number": 4.62, "oxygen_bond_angstrom": 1.885, "share_of_its_oxygens_on_Si": 0.2, "share_of_its_oxygens_on_Hf": 0.8}}, "Si_O_Si_bridges": 44, "oxygens_on_one_Si": 8, "O_O_bonds": 0}, "structure_from_the_learned_potentials": {"cell_angstrom": [10.5, 10.5, 30.0], "elements": "O O O Si O O Si O O Si Si Si O O Si Si O Si O Si O Si Si Si O O Si O Si O O O Si Si O O Si O O Si O O Si O O O O O O O O O O Si O Si Si O O Si O O O O O O O O Si O O O O O O O Hf Hf Hf Hf Hf Hf O Hf O Hf O O O O Hf O Hf O O O Hf O O Hf O O O O O O Hf Hf O O O O Hf Hf O O O O O O O O O O Hf O O O O O Hf Hf Hf Hf O Hf O Hf O O O O O Hf O Ba Ba O Ba Ba Ba O O O Ti O O O O O Ti Ba", "tags": "100100001000001110111101111100100010100001000010111100110001100001110101211222212111111212221122221122111111212121212111212221212211222212121221111111111111111111", "positions_angstrom": [[1.461, 2.652, 11.302], [1.394, 6.51, 7.719], [8.62, 4.161, 5.462], [10.416, 5.6, 10.566], [8.257, 10.079, 9.001], [5.277, 7.773, 5.933], [3.845, 8.242, 6.501], [9.301, 0.424, 6.9], [5.041, 8.133, 10.612], [4.896, 7.31, 9.212], [1.675, 0.043, 9.087], [8.517, 4.153, 8.59], [9.757, 8.275, 7.633], [2.667, 0.768, 8.05], [7.798, 10.217, 10.529], [6.902, 1.827, 11.173], [6.752, 2.7, 12.452], [6.628, 7.547, 6.787], [4.161, 5.913, 9.69], [2.595, 0.142, 12.148], [3.933, 2.225, 10.075], [6.131, 8.001, 14.669], [4.367, 3.67, 6.504], [4.294, 8.021, 12.07], [8.456, 1.14, 11.11], [8.331, 4.215, 13.719], [9.151, 5.567, 13.467], [10.012, 8.719, 13.224], [2.022, 5.938, 6.336], [6.277, 7.185, 8.354], [8.111, 8.924, 11.405], [3.202, 4.806, 6.37], [3.911, 0.792, 7.04], [8.727, 9.536, 7.551], [6.514, 2.671, 9.826], [3.847, 7.892, 8.105], [8.536, 8.307, 12.842], [3.892, 2.138, 6.082], [4.679, 3.568, 8.094], [0.535, 7.675, 8.439], [0.061, 2.708, 6.63], [5.184, 3.708, 14.652], [7.195, 4.681, 6.132], [7.486, 8.92, 6.719], [1.434, 8.998, 8.683], [0.747, 5.16, 5.62], [10.31, 5.37, 12.209], [3.81, 9.864, 6.259], [10.393, 7.073, 9.842], [6.282, 0.305, 10.842], [5.247, 7.663, 13.314], [3.48, 1.518, 12.428], [7.202, 4.192, 7.67], [10.064, 4.243, 6.281], [9.995, 5.976, 14.76], [3.066, 5.552, 10.836], [5.148, 2.332, 9.022], [7.341, 6.294, 6.071], [0.371, 0.977, 8.886], [3.031, 2.705, 11.329], [2.152, 10.49, 10.615], [2.702, 7.331, 5.747], [9.688, 4.899, 7.732], [8.979, 2.593, 8.706], [5.714, 4.137, 5.654], [1.541, 5.29, 10.336], [3.515, 4.244, 11.705], [9.041, 4.782, 10.06], [9.943, 1.676, 7.754], [3.159, 6.816, 11.915], [5.21, 1.019, 8.035], [3.565, 9.39, 12.49], [10.053, 0.844, 24.538], [1.412, 0.18, 13.232], [1.965, 1.876, 18.327], [1.304, 3.237, 22.522], [3.056, 4.654, 23.004], [1.304, 1.991, 24.11], [8.31, 7.236, 24.114], [1.3, 8.825, 20.332], [6.556, 4.655, 23.003], [8.219, 4.252, 20.129], [6.954, 3.739, 16.413], [7.321, 0.315, 19.088], [10.009, 9.628, 20.912], [8.468, 2.585, 17.291], [6.445, 6.686, 15.491], [8.315, 8.485, 22.531], [7.492, 2.343, 19.429], [1.306, 5.764, 22.723], [10.057, 9.9, 23.016], [1.307, 8.486, 22.53], [1.275, 5.618, 20.212], [1.305, 4.885, 18.398], [10.06, 8.532, 24.493], [3.055, 8.534, 24.486], [8.305, 1.989, 24.108], [3.053, 3.287, 24.479], [8.154, 8.969, 18.746], [8.59, 8.051, 20.42], [10.054, 3.285, 24.484], [4.804, 0.516, 22.72], [8.467, 1.925, 15.228], [8.908, 4.254, 18.256], [6.771, 9.683, 20.917], [8.067, 6.269, 19.754], [4.91, 8.995, 20.435], [5.028, 4.439, 16.65], [4.807, 5.768, 22.715], [1.282, 9.516, 18.483], [6.553, 3.285, 24.474], [3.107, 4.719, 20.755], [3.053, 9.902, 23.013], [7.538, 0.109, 15.45], [3.06, 6.091, 24.532], [6.288, 4.654, 20.785], [8.307, 0.512, 22.724], [10.096, 4.594, 20.89], [9.289, 0.955, 18.317], [1.826, 0.087, 15.956], [3.055, 0.846, 24.535], [10.489, 7.228, 20.144], [1.303, 0.514, 22.725], [4.802, 3.242, 22.52], [6.555, 9.903, 23.012], [6.995, 0.85, 17.169], [6.557, 6.092, 24.531], [5.236, 10.362, 19.012], [8.311, 3.237, 22.522], [8.308, 5.765, 22.72], [0.756, 9.372, 14.707], [4.729, 5.431, 19.681], [4.804, 1.992, 24.104], [4.808, 7.238, 24.11], [10.056, 6.09, 24.536], [10.057, 4.652, 23.008], [5.408, 7.307, 19.745], [1.307, 7.237, 24.115], [2.565, 7.232, 19.915], [6.558, 8.534, 24.484], [3.067, 9.846, 20.881], [4.806, 8.49, 22.528], [6.553, 0.845, 24.533], [0.534, 0.53, 17.455], [4.856, 3.717, 18.499], [3.873, 1.362, 15.061], [3.507, 8.402, 17.212], [8.22, 6.732, 12.801], [8.536, 6.547, 17.07], [3.913, 2.003, 20.223], [10.045, 2.286, 12.777], [5.648, 9.265, 15.578], [0.109, 2.645, 16.674], [2.993, 3.785, 16.238], [6.86, 3.04, 14.384], [9.687, 9.967, 15.887], [4.521, 6.062, 17.627], [6.265, 1.219, 14.436], [1.908, 7.889, 15.199], [7.521, 8.842, 14.057], [1.605, 3.388, 17.421], [1.993, 5.65, 14.261]]}, "structure_after_r2SCAN": {"cell_angstrom": [10.5, 10.5, 30.0], "elements": "O O O Si O O Si O O Si Si Si O O Si Si O Si O Si O Si Si Si O O Si O Si O O O Si Si O O Si O O Si O O Si O O O O O O O O O O Si O Si Si O O Si O O O O O O O O Si O O O O O O O Hf Hf Hf Hf Hf Hf O Hf O Hf O O O O Hf O Hf O O O Hf O O Hf O O O O O O Hf Hf O O O O Hf Hf O O O O O O O O O O Hf O O O O O Hf Hf Hf Hf O Hf O Hf O O O O O Hf O Ba Ba O Ba Ba Ba O O O Ti O O O O O Ti Ba", "tags": "100100001000001110111101111100100010100001000010111100110001100001110101211222212111111212221122221122111111212121212111212221212211222212121221111111111111111111", "positions_angstrom": [[1.503, 2.665, 11.212], [1.394, 6.51, 7.719], [8.62, 4.161, 5.462], [10.448, 5.582, 10.516], [8.257, 10.079, 9.001], [5.277, 7.773, 5.933], [3.845, 8.242, 6.501], [9.301, 0.424, 6.9], [5.021, 8.172, 10.581], [4.896, 7.31, 9.212], [1.675, 0.043, 9.087], [8.517, 4.153, 8.59], [9.757, 8.275, 7.633], [2.667, 0.768, 8.05], [7.753, 10.204, 10.525], [6.889, 1.841, 11.111], [6.64, 2.793, 12.313], [6.628, 7.547, 6.787], [4.198, 5.9, 9.684], [2.607, 0.153, 12.115], [4.015, 2.236, 10.149], [6.103, 7.909, 14.616], [4.367, 3.67, 6.504], [4.274, 8.042, 12.036], [8.423, 1.116, 11.128], [8.438, 4.089, 13.523], [9.165, 5.494, 13.337], [10.002, 8.568, 13.087], [2.022, 5.938, 6.336], [6.277, 7.185, 8.354], [7.999, 8.904, 11.409], [3.202, 4.806, 6.37], [3.911, 0.792, 7.04], [8.727, 9.536, 7.551], [6.561, 2.663, 9.735], [3.847, 7.892, 8.105], [8.509, 8.179, 12.77], [3.892, 2.138, 6.082], [4.679, 3.568, 8.094], [0.535, 7.675, 8.439], [0.061, 2.708, 6.63], [5.301, 3.483, 14.582], [7.195, 4.681, 6.132], [7.486, 8.92, 6.719], [1.434, 8.998, 8.683], [0.747, 5.16, 5.62], [10.38, 5.353, 12.145], [3.81, 9.864, 6.259], [10.4, 7.069, 9.832], [6.246, 0.329, 10.778], [5.254, 7.637, 13.234], [3.42, 1.542, 12.504], [7.202, 4.192, 7.67], [10.064, 4.243, 6.281], [9.932, 5.949, 14.657], [3.073, 5.559, 10.807], [5.148, 2.332, 9.022], [7.341, 6.294, 6.071], [0.371, 0.977, 8.886], [3.062, 2.719, 11.363], [2.288, 10.496, 10.554], [2.702, 7.331, 5.747], [9.688, 4.899, 7.732], [8.979, 2.593, 8.706], [5.714, 4.137, 5.654], [1.57, 5.286, 10.255], [3.503, 4.278, 11.726], [9.043, 4.789, 10.043], [9.943, 1.676, 7.754], [3.124, 6.858, 11.845], [5.21, 1.019, 8.035], [3.581, 9.416, 12.511], [10.263, 0.957, 24.303], [1.283, 0.088, 12.99], [2.212, 1.958, 18.009], [1.513, 3.35, 22.287], [3.266, 4.768, 22.768], [1.513, 2.105, 23.874], [8.519, 7.35, 23.878], [1.476, 8.971, 20.115], [6.765, 4.769, 22.767], [8.446, 4.385, 19.908], [7.162, 3.846, 16.174], [7.49, 0.411, 18.853], [10.186, 9.775, 20.666], [8.625, 2.722, 17.098], [6.258, 6.511, 15.383], [8.525, 8.599, 22.295], [7.762, 2.451, 19.152], [1.515, 5.878, 22.487], [10.266, 10.014, 22.781], [1.517, 8.6, 22.294], [1.472, 5.764, 20.0], [1.505, 4.999, 18.2], [10.269, 8.646, 24.257], [3.265, 8.648, 24.251], [8.514, 2.103, 23.873], [3.263, 3.4, 24.243], [8.305, 9.067, 18.488], [8.776, 8.193, 20.193], [10.264, 3.399, 24.248], [5.014, 0.63, 22.484], [8.626, 1.876, 15.089], [9.112, 4.398, 18.026], [6.98, 9.779, 20.673], [8.266, 6.397, 19.543], [5.1, 9.093, 20.212], [5.232, 4.598, 16.392], [5.016, 5.882, 22.48], [1.461, 9.688, 18.27], [6.762, 3.399, 24.238], [3.304, 4.854, 20.525], [3.263, 10.016, 22.777], [7.728, 0.062, 15.358], [3.27, 6.205, 24.296], [6.517, 4.741, 20.551], [8.517, 0.626, 22.488], [10.315, 4.716, 20.656], [9.436, 1.0, 17.962], [1.874, 0.129, 15.637], [3.264, 0.96, 24.299], [10.669, 7.368, 19.943], [1.512, 0.628, 22.49], [5.012, 3.356, 22.284], [6.764, 10.017, 22.776], [7.035, 0.919, 16.955], [6.766, 6.206, 24.295], [5.404, 10.507, 18.831], [8.52, 3.35, 22.286], [8.517, 5.879, 22.484], [0.776, 9.304, 14.514], [4.94, 5.512, 19.462], [5.013, 2.106, 23.868], [5.018, 7.352, 23.874], [10.265, 6.204, 24.3], [10.266, 4.765, 22.772], [5.597, 7.4, 19.539], [1.516, 7.351, 23.879], [2.722, 7.389, 19.652], [6.767, 8.648, 24.248], [3.262, 9.962, 20.649], [5.016, 8.604, 22.292], [6.762, 0.959, 24.297], [0.738, 0.673, 17.196], [5.105, 3.809, 18.227], [4.204, 1.197, 15.209], [3.497, 8.332, 17.075], [8.196, 6.606, 12.635], [8.596, 6.659, 16.897], [4.089, 2.113, 20.0], [10.143, 2.213, 12.723], [5.678, 9.176, 15.53], [0.305, 2.787, 16.435], [3.138, 3.983, 16.004], [6.986, 2.925, 14.218], [9.745, 9.876, 15.679], [4.593, 6.133, 17.506], [6.513, 1.063, 14.156], [1.917, 7.833, 15.057], [7.574, 8.617, 14.082], [1.804, 3.53, 17.188], [1.956, 5.591, 14.139]]}, "run_times": ["melt and quench of 2 cells with the learned potential PET-MAD, 64 runs (162 atoms): 2,388 to 5,431 s each on 4 vCPUs (AMD EPYC, Intel Xeon).", "r²SCAN relaxation, 127 runs (162 atoms): 102 to 823 s each on 16 vCPUs (AMD EPYC, Intel Xeon).", "HSE06 single point, 4 runs (162 atoms): 502 to 1,070 s each on 16 vCPUs (AMD EPYC, Intel Xeon)."]}